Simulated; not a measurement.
{"formula": "La2PtZn3Ge4", "space_group": "P-4m2", "property": "relaxed structure and formation energy", "method": {"name": "r²SCAN", "program": "dft", "known_error": "On alloys and other crystals with few anions or none in our tests, it missed measured formation enthalpies by 0.05 eV per atom and volumes by 1.5% on average. Its competing phases and elements may have used any of our builds. Put on one zero, their energies agreed within 0.13 meV per atom in nine of ten, but about one magnetic run in fifty ended in another state."}, "notes": ["A learned potential took the relaxation's first steps, and DFT finished it. No distortion of lower symmetry was looked for, except any that an order of spins or orbitals brings, so the crystal may be unstable against one.", "The values with spin–orbit coupling rest on a further run, with no atom moved. All the others leave it out.", "The hull is built from a list of measured and predicted phases of these elements, in the same method. Most of those were relaxed by a learned potential and then loosely by DFT, which in a few left the potential's cell as it was.", "In our tests the cohesive energies of 22 transition metals missed by 0.4 eV per atom on average, and a compound carries its elements' errors in proportion.", "The states at the Fermi level are averaged over about 0.1 eV.", "A label such as Zn1 counts that element's sites, in the structure's order.", "The formation energy is relative to double hcp La, fcc Pt, hcp Zn and diamond Ge.", "Our list of phases has no other structure of this formula, so none was compared."], "structure": {"cell": {"a": 4.356, "c": 10.318}, "sites": [["La", "2g", 0, 0.5, 0.2454], ["Pt", "1a", 0, 0, 0], ["Zn", "1b", 0.5, 0.5, 0], ["Zn", "2g", 0, 0.5, 0.6313], ["Ge", "1c", 0.5, 0.5, 0.5], ["Ge", "1d", 0, 0, 0.5], ["Ge", "2g", 0, 0.5, 0.8691]], "relaxed_in": "r²SCAN", "before_relaxation": {"source": "a calculated one from the Alexandria database", "space_group": "P-4m2", "cell": {"a": 4.352, "c": 10.525}, "sites": [["La", "2g", 0, 0.5, 0.2429], ["Pt", "1a", 0, 0, 0], ["Zn", "1b", 0.5, 0.5, 0], ["Zn", "2g", 0, 0.5, 0.6342], ["Ge", "1c", 0.5, 0.5, 0.5], ["Ge", "1d", 0, 0, 0.5], ["Ge", "2g", 0, 0.5, 0.8684]]}}, "values": {"formation_energy_eV_per_atom": -0.643, "energy_above_hull_meV_per_atom": 49, "cohesive_energy_eV_per_atom": 3.99, "band_gap_eV": 0.0, "states_at_fermi_level_per_eV_per_atom": 0.31, "unenhanced_sommerfeld_coefficient_mJ_per_K2_per_mol_of_atoms": 0.72, "density_g_per_cm3": 8.14, "volume_Å3_per_atom": 19.58, "magnetic_order": "none", "formation_energy_with_spin_orbit_eV_per_atom": -0.638, "band_gap_with_spin_orbit_eV": 0.0, "states_at_fermi_level_with_spin_orbit_per_eV_per_atom": 0.29, "dimensions_of_bonding": 3, "is_polar": false, "nearest_neighbours_Å": {"Zn–Ge": 2.45, "Pt–Ge": 2.56, "La–Ge": 3.3}, "neighbours": {"La": "8 Ge (4 at 3.30 and 4 at 3.41 Å), 6 Zn (4 at 3.33 and 2 at 3.34 Å) and 2 Pt at 3.34 Å [1 more Ge at 3.88 Å]", "Pt": "4 Ge at 2.56 Å, 4 Zn at 3.08 Å and 4 La at 3.34 Å", "Zn1": "4 Ge at 2.56 Å, 4 Pt at 3.08 Å and 4 La at 3.34 Å", "Zn2": "5 Ge (1 at 2.45 and 4 at 2.57 Å) and 4 La at 3.33 Å", "Ge1 and Ge2": "4 Zn at 2.57 Å, 4 Ge at 3.08 Å and 4 La at 3.41 Å [distorted cuboctahedron]", "Ge3": "3 Zn (1 at 2.45 and 2 at 2.56 Å), 2 Pt at 2.56 Å and 4 La at 3.30 Å [1 more La at 3.88 Å]"}, "lowest_mixture_of_other_formulas": [{"formula": "LaPtZnGe2", "space_group": "P4/nmm", "share_of_atoms": 0.5, "formation_energy_eV_per_atom": -0.846, "structure_is_by_analogy": true}, {"formula": "La2Zn6Ge3", "space_group": "P-62m", "share_of_atoms": 0.2, "formation_energy_eV_per_atom": -0.513, "structure_is_from": "the Materials Project"}, {"formula": "La2Zn3Ge6", "space_group": "Cmcm", "share_of_atoms": 0.2, "formation_energy_eV_per_atom": -0.484, "structure_is_from": "the Materials Project"}, {"formula": "La3Zn4Ge4", "space_group": "Immm", "share_of_atoms": 0.1, "formation_energy_eV_per_atom": -0.694, "structure_is_from": "OQMD"}], "energy_above_that_mixture_meV_per_atom": 49}, "notes_on_the_results": {"notes": ["No lower state came from starting with parallel spins."]}, "run_times": {"relaxation_and_ground_state": ["The learned potential PET-MAD, first guess at the structure, which DFT may not use (10 atoms): 17 s on 4 vCPUs (AMD EPYC).", "r²SCAN single point, 5 runs (10 atoms): from 13 s (192 k-points, light settings) to 24 s (432 k-points) on 4 vCPUs (AMD EPYC), summing to 1.7 min.", "r²SCAN relaxation (10 atoms, 196 k-points, 5 steps): 26 s on 4 vCPUs (AMD EPYC).", "r²SCAN single point with band energies (10 atoms, 256 k-points, bands at 115 k-points): 14 s on 16 vCPUs (AMD EPYC).", "r²SCAN single point with density of states (10 atoms, 147 k-points, 1,176-point k-mesh for the density of states): 14 s on 16 vCPUs (AMD EPYC).", "r²SCAN+SOC single point with density of states (10 atoms, 147 k-points, 1,176-point k-mesh for the density of states): 37 s on 16 vCPUs (AMD EPYC).", "Together these used 27 vCPU-minutes."]}}